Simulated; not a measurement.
{"material": "ZnO with Co on 4.17% of the cation sites, stress-free", "series": ["ZnO with 2 X on cation sites, in a cell of 48 formula units, stress-free: the element X changes", "ZnO with n Co on cation sites, in a cell of 48 formula units, stress-free: the number n changes"], "method": "Plane-wave PAW DFT in our DFT code, with static nuclei, in a neutral periodic cell of 48 formula units, Zn46Co2O48. Structures were searched with the learned potential PET-MAD, which also proposed the steps, and relaxed on r²SCAN+rVV10's forces at the k-point (¼, ¼, ¼). Values in r²SCAN, PBEsol and LDA are each relaxed again in that functional, on its own lattice, and HSE06's are single points on the r²SCAN+rVV10 structures. Energies, gaps and charges are taken on four k-points that include Γ, after a search for lower electronic states, which also tries spin in the main method, and in the others if the gap is narrow. A gap is between the last filled and the first empty level there, a defect's included. The smooth cutoff is centred at 570 eV, or 510 eV in HSE06. The cell's size and c/a are free, and it keeps its hexagonal or cubic shape. The cations are in one fixed quasi-random arrangement. The moments of Co start high and parallel, and there is no Hubbard U. The search for lower states seldom changes that order, though opposed moments can lie lower, and by unlike amounts in different structures. Coordinations are Hoppe's effective ones, with their weighted bond lengths. The layered structure is the wurtzite's own cell, relaxed with each column's mean buckling held at zero, so it needn't be a minimum. Rock salt and zinc blende have a quasi-random arrangement of their own. Two cells' levels are lined up by the mean electrostatic potential at their O atoms. There is no vibrational, surface or interface energy.", "known_errors": ["The checks against measurements give mean differences, for r²SCAN+rVV10 unless another method is named. Our marks were set beforehand. A value's is in brackets, and changes between compositions or stresses have to be within 50% of their size, with 80% going the right way.", "The lattice constant a, against AlScN and GaScN films: 0.8% off on 13 values (mark 1%); the changes are 31% off; 9 of 9 go the right way. This met our marks.", "The ratio c/a, against AlScN, AlBN, GaScN and ZnMgO films: 0.9% off on 20 values (mark 1.5%); the changes are 33% off; 12 of 12 go the right way. This met our marks.", "The HSE06 gap, against AlScN, AlBN, AlYN and ZnMgO films: 12% off on 13 values (mark 10%); the changes are 39% off; 7 of 8 go the right way. This missed our marks.", "The dopant's share past which rock salt is lower than wurtzite, against where it first appears in films: 33% off on 4 values (mark 25%). This missed our marks. It's 49% against 35 to 40% in AlScN, 37% against 58% in ZnMgO, and 19% against 30% in AlCrN.", "Other dopants weren't checked, nor the effects of vacancies or strain.", "VASP's r²SCAN+rVV10 differs by 1% on 7 energies (of 339 meV per formula unit on average).", "In undoped crystals, on 33 energies (of 350 meV per formula unit on average), the differences from the RPA are 3% for r²SCAN+rVV10, 5% for r²SCAN, 9% for PBEsol, 6% for LDA and 4% for HSE06.", "A doped cell's stress-free phases are searched twice, the second time harder. So a lower form may remain.", "Another quasi-random arrangement of the dopants changed 36 energies between phases by 5% on average, and 27 meV per formula unit at most."], "doubts": ["Some of these results are doubtful; see the notes after them."], "energy_over_the_wurtzite_phase_meV_per_formula_unit": {"layered hexagonal (held flat)": {"r²SCAN+rVV10": 107.9, "r²SCAN": 119.3, "PBEsol": 121.8, "LDA": 123.2, "HSE06": 132.2, "methods_agree_on_the_sign": "yes"}, "rock salt": {"r²SCAN+rVV10": 144.9, "r²SCAN": 199.4, "PBEsol": 223.2, "LDA": 215.2, "HSE06": 255.6, "methods_agree_on_the_sign": "yes"}, "zinc blende": {"r²SCAN+rVV10": 16.8, "r²SCAN": 17.4, "PBEsol": 11.8, "LDA": 10.7, "HSE06": 22.7, "methods_agree_on_the_sign": "yes"}}, "lowest_of_these": {"r²SCAN+rVV10": "wurtzite", "r²SCAN": "wurtzite", "PBEsol": "wurtzite", "LDA": "wurtzite", "HSE06": "wurtzite"}, "changes": {"from": "ZnO, stress-free", "the layered hexagonal (held flat) phase's energy over the wurtzite phase's, in meV per formula unit": {"r²SCAN+rVV10": 0.3, "r²SCAN": 0.5, "PBEsol": 0.1, "LDA": -1.2, "HSE06": 1.0, "methods_agree_on_the_sign": "too close to tell"}, "the rock salt phase's energy over the wurtzite phase's, in meV per formula unit": {"r²SCAN+rVV10": -6.8, "r²SCAN": -6.5, "PBEsol": -1.0, "LDA": -1.5, "HSE06": -7.8, "methods_agree_on_the_sign": "too close to tell"}, "the zinc blende phase's energy over the wurtzite phase's, in meV per formula unit": {"r²SCAN+rVV10": -0.6, "r²SCAN": -0.6, "PBEsol": -2.2, "LDA": -2.5, "HSE06": -0.2, "methods_agree_on_the_sign": "too close to tell"}, "the wurtzite phase's gap, in eV": {"r²SCAN+rVV10": -1.12, "r²SCAN": -1.12, "PBEsol": -0.72, "LDA": -0.81, "HSE06": -0.52, "methods_agree_on_the_sign": "yes"}, "the wurtzite phase's last filled and first empty levels, in eV": {"HSE06": [0.54, 0.02]}}, "phases": {"wurtzite": {"search": "PET-MAD relaxed 51 starts, of which 51 kept this phase, and r²SCAN+rVV10 refined 2.", "r²SCAN+rVV10": {"a_A": 3.225, "c_A": 5.197, "c_over_a": 1.611, "mean_u": 0.3795, "least_and_most_buckling_of_a_column_A": [0.62, 0.63], "volume_per_cation_site_A3": 23.41, "by_element": {"Zn": {"coordination": 4.0, "bond_A": 1.966, "bader_charge_e": 1.29}, "Co": {"coordination": 4.0, "bond_A": 1.97, "bader_charge_e": 1.28}, "O": {"coordination": 4.0, "bond_A": 1.967, "bader_charge_e": -1.29}}, "moment_muB": 6.0}, "r²SCAN": {"a_A": 3.236, "c_A": 5.213}, "PBEsol": {"a_A": 3.228, "c_A": 5.214}, "LDA": {"a_A": 3.186, "c_A": 5.153}, "gap_eV": {"r²SCAN+rVV10": 0.09, "r²SCAN": 0.14, "PBEsol": 0.0, "LDA": 0.0, "HSE06": 2.05}}, "layered hexagonal (held flat)": {"r²SCAN+rVV10": {"a_A": 3.413, "c_A": 4.441, "c_over_a": 1.301, "mean_u": 0.5, "least_and_most_buckling_of_a_column_A": [0.0, 0.0], "volume_per_cation_site_A3": 22.4, "by_element": {"Zn": {"coordination": 4.4, "bond_A": 2.024, "bader_charge_e": 1.31}, "Co": {"coordination": 4.5, "bond_A": 2.025, "bader_charge_e": 1.29}, "O": {"coordination": 4.4, "bond_A": 2.024, "bader_charge_e": -1.31}}, "moment_muB": 6.0}, "r²SCAN": {"a_A": 3.419, "c_A": 4.468}, "PBEsol": {"a_A": 3.409, "c_A": 4.482}, "LDA": {"a_A": 3.37, "c_A": 4.417}, "gap_eV": {"r²SCAN+rVV10": 0.2, "r²SCAN": 0.24, "PBEsol": 0.0, "LDA": 0.0, "HSE06": 2.15}, "last_filled_and_first_empty_levels'_shifts_from_the_wurtzite_phase_eV": {"HSE06": [-0.06, 0.05]}}, "rock salt": {"search": "PET-MAD relaxed 51 starts, of which 51 kept this phase, and r²SCAN+rVV10 refined 2.", "r²SCAN+rVV10": {"a_A": 4.253, "volume_per_cation_site_A3": 19.23, "by_element": {"Zn": {"coordination": 6.0, "bond_A": 2.126, "bader_charge_e": 1.34}, "Co": {"coordination": 6.0, "bond_A": 2.125, "bader_charge_e": 1.33}, "O": {"coordination": 6.0, "bond_A": 2.126, "bader_charge_e": -1.34}}, "moment_muB": 6.0}, "r²SCAN": {"a_A": 4.266}, "PBEsol": {"a_A": 4.262}, "LDA": {"a_A": 4.21}, "gap_eV": {"r²SCAN+rVV10": 0.79, "r²SCAN": 0.79, "PBEsol": 0.0, "LDA": 0.0, "HSE06": 2.5}, "last_filled_and_first_empty_levels'_shifts_from_the_wurtzite_phase_eV": {"HSE06": [-0.19, 0.26]}}, "zinc blende": {"search": "PET-MAD relaxed 51 starts, of which 51 kept this phase, and r²SCAN+rVV10 refined 2.", "r²SCAN+rVV10": {"a_A": 4.539, "volume_per_cation_site_A3": 23.38, "by_element": {"Zn": {"coordination": 4.0, "bond_A": 1.965, "bader_charge_e": 1.28}, "Co": {"coordination": 4.0, "bond_A": 1.967, "bader_charge_e": 1.28}, "O": {"coordination": 4.0, "bond_A": 1.965, "bader_charge_e": -1.28}}, "moment_muB": 6.0}, "r²SCAN": {"a_A": 4.553}, "PBEsol": {"a_A": 4.546}, "LDA": {"a_A": 4.489}, "gap_eV": {"r²SCAN+rVV10": 0.02, "r²SCAN": 0.04, "PBEsol": 0.0, "LDA": 0.0, "HSE06": 1.94}, "last_filled_and_first_empty_levels'_shifts_from_the_wurtzite_phase_eV": {"HSE06": [0.0, -0.11]}}}, "r²SCAN+rVV10_structure_of_the_wurtzite_phase": {"cell_A": [[9.676, 0.0, 0.0], [0.0, 11.173, 0.0], [0.0, 0.0, 10.395]], "fractional_positions": {"Zn": "0.9999 0.0000 0.0000; 0.1666 0.2500 0.0000; 0.0001 0.1667 0.2501; 0.1668 0.4167 0.2500; 0.0000 0.0000 0.5001; 0.1666 0.2500 0.5001; 0.0001 0.1667 0.7500; 0.1667 0.4167 0.7501; 0.9999 0.5000 0.0000; 0.1666 0.7500 0.0000; 0.0000 0.6667 0.2501; 0.1666 0.9166 0.2500; 0.9999 0.5000 0.5001; 0.1666 0.7500 0.5001; 0.0000 0.6667 0.7500; 0.1668 0.9167 0.7499; 0.3333 0.0000 0.0000; 0.4999 0.2500 0.0000; 0.3334 0.1668 0.2500; 0.5001 0.4166 0.2501; 0.4999 0.2500 0.5001; 0.3334 0.1666 0.7499; 0.5000 0.4167 0.7500; 0.3333 0.5000 0.0001; 0.4998 0.7500 0.9999; 0.3334 0.6667 0.2501; 0.5002 0.9167 0.2500; 0.3333 0.5000 0.5000; 0.5000 0.7499 0.5000; 0.3334 0.6667 0.7500; 0.5000 0.9167 0.7499; 0.6666 0.0000 0.0000; 0.8333 0.2500 0.0001; 0.6667 0.1667 0.2500; 0.8334 0.4167 0.2501; 0.6666 0.0000 0.5001; 0.8333 0.2500 0.5001; 0.6667 0.1667 0.7501; 0.8334 0.4167 0.7500; 0.6666 0.4999 0.0000; 0.8334 0.7501 0.0000; 0.8334 0.9167 0.2501; 0.6666 0.5001 0.5000; 0.8332 0.7500 0.4999; 0.6667 0.6667 0.7500; 0.8334 0.9167 0.7500", "Co": "0.3333 0.0000 0.4995; 0.6667 0.6667 0.2495", "O": "0.0001 0.0001 0.1897; 0.1667 0.2500 0.1897; 0.9999 0.1667 0.4398; 0.1666 0.4167 0.4398; 0.0001 0.0000 0.6898; 0.1667 0.2500 0.6898; 0.9999 0.1667 0.9398; 0.1666 0.4167 0.9398; 0.0001 0.5000 0.1898; 0.1667 0.7499 0.1898; 0.9999 0.6666 0.4398; 0.1662 0.9165 0.4396; 0.0001 0.5000 0.6898; 0.1667 0.7500 0.6898; 0.9999 0.6666 0.9397; 0.1666 0.9166 0.9398; 0.3334 0.0000 0.1899; 0.5001 0.2500 0.1897; 0.3333 0.1670 0.4396; 0.5000 0.4167 0.4398; 0.3334 0.0000 0.6900; 0.5001 0.2500 0.6898; 0.3333 0.1667 0.9398; 0.4999 0.4167 0.9397; 0.3335 0.5000 0.1898; 0.4997 0.7502 0.1896; 0.3332 0.6667 0.4398; 0.5003 0.9165 0.4396; 0.3334 0.5000 0.6898; 0.5001 0.7500 0.6898; 0.3332 0.6666 0.9397; 0.5000 0.9167 0.9397; 0.6668 0.0000 0.1898; 0.8335 0.2500 0.1898; 0.6666 0.1667 0.4398; 0.8333 0.4166 0.4398; 0.6667 0.0000 0.6898; 0.8334 0.2500 0.6898; 0.6666 0.1667 0.9398; 0.8333 0.4167 0.9397; 0.6668 0.4997 0.1897; 0.8337 0.7502 0.1896; 0.6666 0.6667 0.4399; 0.8333 0.9167 0.4398; 0.6667 0.5000 0.6898; 0.8334 0.7500 0.6898; 0.6666 0.6667 0.9399; 0.8332 0.9167 0.9397"}}, "notes_on_the_results": {"doubts": ["In r²SCAN+rVV10 the wurtzite phase has almost no gap, for which these k-points are few.", "In r²SCAN+rVV10 the zinc blende phase has almost no gap, for which these k-points are few."]}, "run_times": ["one phase's search with PET-MAD, and its r²SCAN+rVV10 relaxations in our DFT code, 6 runs (96 atoms): 109 to 840 s each on 8 vCPUs (AMD EPYC, AMD EPYC 9755, Intel Xeon).", "one route's r²SCAN+rVV10 relaxations and elastic bands in our DFT code, with starts and steps from PET-MAD (96 atoms): 2,431 s on 8 vCPUs (AMD EPYC 9755).", "r²SCAN+rVV10 single points in our DFT code, with a search for lower electronic states and Bader charges (96 atoms): 2,767 s on 8 vCPUs (AMD EPYC 9755).", "the phases, bands and saddle relaxed again in r²SCAN, in our DFT code, with steps from PET-MAD (96 atoms): 1,769 s on 8 vCPUs (AMD EPYC 9755).", "r²SCAN single points in our DFT code, with a search for lower electronic states (96 atoms): 3,088 s on 8 vCPUs (AMD EPYC 9755).", "the phases, bands and saddle relaxed again in PBEsol, in our DFT code, with steps from PET-MAD (96 atoms): 1,187 s on 8 vCPUs (AMD EPYC 9755).", "PBEsol single points in our DFT code, with a search for lower electronic states (96 atoms): 1,873 s on 8 vCPUs (AMD EPYC 9755).", "the phases, bands and saddle relaxed again in LDA, in our DFT code, with steps from PET-MAD (96 atoms): 1,110 s on 8 vCPUs (AMD EPYC 9755).", "LDA single points in our DFT code, with a search for lower electronic states (96 atoms): 1,268 s on 8 vCPUs (AMD EPYC 9755).", "HSE06 single points in our DFT code, with a search for lower electronic states (96 atoms): 135 s on one H100."]}